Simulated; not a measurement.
{"material": "amorphous SiO₂/largely crystalline HfO₂ with an oxide layer of 50% Mg and 50% Nb, at 10.9×10¹⁴ cations/cm²", "family": "thinner and thicker dipole layers between amorphous silica and largely crystalline hafnia", "design": {"dopant": "Mg", "codopant": "Nb", "share": 50, "cations": 12}, "added_cations_1e14_per_cm2": {"Mg": 5.44, "Nb": 5.44}, "method": "Learned potentials made this structure. NEP89 quenched the two films, and PET-MAD relaxed them, and then, with every mass set to 25 u, melted the middle of the stack at 5000 K, held it at 3200 K for 4.5 ps, cooled it to 1400 K in 9 ps and then to 100 K, and relaxed it. r²SCAN at 500 eV (PAW, Γ point, dipole correction) then relaxed it for up to 12 steps, towards 0.12 eV/Å. Atoms tagged 0 stayed where the potentials put them, and those tagged 2 moved as one body. The undoped stacks' and crystalline oxides' values were calculated beforehand in the DFT code, with the same PAW files. A threshold shift is the vacuum step of a blank, which is the same stack with a layer of HfO₂, less this stack's. The blank's layer has as many cations as this one. What HSE06 adds to the blank is taken from a blank with eight. No cell was tested for whether bonds still join the silica to the hafnia.", "check_against_measurements": "At this dose the method failed its check. With La, Al and Y, mean shifts from the blank were 0.37 V off, where predicting no shift gives 0.29, though the three came out in the measured order. From the stack with no layer, which wasn't the check's zero, they were 0.20 V off. The measured values were interpolated or scaled from other doses, and the other elements and quantities are unchecked at this one. Measured with Mg alone, in other stacks: −0.2 V (Ritzenthaler et al., ICICDT 2015) and −0.5 V (Sato et al., VLSI Symposium 2008), both at unknown doses. No measured shift was compared for Nb.", "limits": "There is no silicon channel, gate metal or fixed charge, and the layer was put at the interface by hand. The potentials have no explicit long-range electrostatics. PET-MAD's energies favour large dipoles more than r²SCAN's do, so it probably exaggerates differences between layers. The slab's free faces can set its gap. The melt's height is fixed by an assumed volume for each oxide, which the added thickness mostly repeats.", "note": "This is one small glass. Its step scatters from glass to glass by 0.6 to 1.2 V, depending on the layer, so only the mean of many is a prediction. A state's shares are as the DFT code divides it among the atoms, and another division would give other shares.", "zero_of_the_shifts": "The blank only adds HfO₂ to HfO₂, which should shift nothing, yet its vacuum step lies 0.41 ± 0.05 V from that of the stack with no layer, for an unknown cause. So the zero of these shifts is unsure by about that much, and those from the blank were mostly more negative than the measured ones. This layer's mean shift is negative from the blank and positive from the stack with no layer, so the calculation doesn't show which way it moves a threshold.", "threshold_shift_of_all_cells_V": {"mean": -0.16, "standard_error": 0.075, "cells": 128, "mean_from_the_stack_with_no_layer": 0.25}, "r2SCAN": {"vacuum_step_hafnia_less_silica_eV": -1.05, "slab_gap_eV": 2.843, "highest_filled_state_shares": {"Si": 0.04, "O": 0.94, "Hf": 0.0, "Nb": 0.0, "Mg": 0.01}, "lowest_empty_state_shares": {"Si": 0.0, "O": 0.32, "Hf": 0.05, "Nb": 0.63, "Mg": 0.01}, "threshold_shift_V": -1.2, "largest_force_left_eV_per_angstrom": 0.116, "dopants": {"Mg": {"effective_coordination_number": 4.2, "oxygen_bond_angstrom": 1.989, "share_of_its_oxygens_on_Si": 0.39, "share_of_its_oxygens_on_Hf": 0.52}, "Nb": {"effective_coordination_number": 4.16, "oxygen_bond_angstrom": 1.883, "share_of_its_oxygens_on_Si": 0.32, "share_of_its_oxygens_on_Hf": 0.48}}, "Si_O_Si_bridges": 39, "oxygens_on_one_Si": 18, "O_O_bonds": 0}, "structure_from_the_learned_potentials": {"cell_angstrom": [10.5, 10.5, 30.0], "elements": "Si O O O O Si Si O O O Si O Si O O Si Si O Si Si O O O O O O O Si O O Si O O O O O O O Si O Si Si O O Si O Si O O O O Si O O O O Si O O O Si O O Si O O Si O O Si Si Si O Hf Hf O O O O O O O O Hf O Hf O O O O O Hf O Hf O Hf O O O O O Hf Hf O O Hf Hf O O O O O Hf Hf O O O O Hf Hf O O O O Hf Hf O O O O Hf Hf O O Hf Hf O Hf Hf O O O Hf O Nb O O O Nb Mg O Mg O O O O Nb Nb O O O O Mg O O O O Nb O O O O Mg Mg O Mg Nb", "tags": "000001011011011100101010101100101100001101100101011011011110000110100100221222121111112221212121122121112212111222111122122112111222222112212211111111111111111111111111111111111", "positions_angstrom": [[2.89, 8.423, 5.712], [7.888, 6.806, 6.06], [8.286, 2.009, 7.039], [9.665, 8.575, 5.564], [4.387, 8.602, 5.137], [7.036, 1.081, 10.646], [6.776, 9.222, 8.594], [4.251, 3.888, 9.544], [5.465, 4.846, 14.83], [8.072, 8.752, 7.73], [9.665, 8.483, 11.157], [7.505, 5.702, 10.446], [1.938, 3.24, 6.779], [6.972, 0.064, 9.398], [9.779, 7.144, 10.288], [8.975, 5.723, 9.902], [1.843, 8.073, 8.253], [3.144, 2.26, 6.3], [8.475, 7.686, 13.662], [1.388, 6.0, 6.254], [4.447, 9.501, 11.75], [4.971, 0.527, 5.547], [9.242, 6.36, 13.441], [1.742, 9.541, 5.355], [0.695, 4.116, 12.867], [8.966, 5.626, 8.249], [9.985, 4.533, 10.479], [3.927, 4.428, 14.448], [0.643, 9.047, 7.712], [0.4, 2.81, 6.475], [9.777, 0.836, 9.995], [2.182, 4.626, 6.016], [1.969, 5.292, 10.432], [2.907, 5.416, 15.274], [7.006, 9.18, 5.302], [5.868, 2.868, 5.991], [1.496, 6.551, 7.786], [10.315, 5.756, 5.956], [0.864, 4.345, 11.32], [5.966, 8.196, 9.59], [8.16, 8.385, 6.136], [5.294, 0.033, 12.706], [5.856, 2.161, 10.456], [10.125, 0.452, 6.084], [8.85, 5.644, 6.625], [1.982, 3.004, 10.916], [0.329, 9.528, 6.174], [2.529, 8.184, 9.729], [4.987, 1.571, 8.051], [8.499, 1.711, 10.487], [0.337, 1.134, 11.176], [9.874, 1.693, 7.056], [9.472, 9.74, 10.108], [6.724, 0.313, 12.019], [2.157, 7.042, 5.277], [3.534, 0.006, 16.046], [5.763, 8.435, 14.977], [8.814, 0.923, 21.11], [8.448, 8.529, 12.236], [5.635, 9.435, 7.467], [4.702, 1.822, 6.458], [6.578, 3.609, 8.353], [3.113, 8.473, 7.329], [6.711, 3.91, 14.221], [9.277, 8.607, 14.798], [1.97, 3.516, 8.364], [2.638, 3.968, 9.753], [10.328, 1.296, 8.541], [8.047, 4.34, 6.161], [5.38, 2.803, 9.069], [7.188, 3.207, 6.883], [5.518, 9.542, 5.854], [3.517, 2.117, 23.036], [0.016, 0.647, 24.429], [1.603, 7.383, 19.564], [7.012, 2.117, 23.04], [5.262, 4.604, 24.805], [5.268, 7.046, 24.856], [5.223, 0.72, 20.502], [5.268, 9.854, 24.802], [2.102, 8.158, 16.725], [5.197, 8.736, 21.176], [4.563, 6.626, 17.832], [3.45, 10.062, 20.71], [3.516, 3.362, 19.182], [1.799, 2.363, 19.673], [0.014, 4.645, 22.848], [0.011, 7.368, 23.043], [0.022, 9.896, 22.844], [8.738, 8.841, 21.008], [1.769, 9.851, 24.799], [6.948, 10.378, 17.534], [3.514, 4.646, 22.85], [5.384, 7.497, 19.521], [0.015, 2.12, 23.042], [7.132, 10.31, 20.818], [1.76, 8.756, 21.207], [3.515, 7.366, 23.046], [8.763, 4.604, 24.804], [6.177, 8.952, 16.437], [7.019, 7.364, 23.037], [2.396, 10.001, 17.438], [6.751, 4.807, 20.686], [3.391, 8.678, 19.13], [1.769, 1.793, 24.852], [3.518, 0.647, 24.427], [5.209, 2.331, 19.223], [8.761, 7.049, 24.863], [6.814, 9.094, 19.151], [5.541, 9.883, 14.186], [8.764, 9.245, 17.457], [3.521, 9.891, 22.845], [7.015, 5.898, 24.432], [8.763, 3.234, 23.331], [8.672, 3.699, 20.95], [6.906, 7.639, 14.171], [0.21, 4.484, 15.998], [7.272, 6.588, 19.643], [7.014, 0.649, 24.431], [8.764, 8.484, 23.328], [5.326, 3.384, 21.192], [1.762, 4.601, 24.804], [8.769, 9.857, 24.796], [7.449, 1.182, 19.122], [4.69, 1.415, 15.264], [1.764, 8.482, 23.328], [4.38, 7.636, 15.146], [3.02, 0.778, 18.899], [6.667, 3.684, 19.058], [5.263, 1.798, 24.858], [5.264, 3.237, 23.33], [5.268, 8.482, 23.329], [1.759, 7.043, 24.858], [7.015, 9.894, 22.847], [0.01, 5.897, 24.434], [8.873, 7.781, 19.035], [1.782, 0.794, 21.047], [1.766, 3.235, 23.328], [3.512, 5.896, 24.435], [1.818, 3.448, 21.285], [8.763, 1.797, 24.858], [7.016, 4.642, 22.849], [0.018, 10.233, 20.766], [8.917, 3.333, 17.812], [10.465, 5.081, 17.641], [10.467, 1.316, 19.272], [5.509, 1.369, 17.338], [1.679, 5.992, 17.88], [9.569, 10.097, 15.892], [3.533, 4.662, 20.878], [0.348, 3.825, 19.217], [9.885, 4.76, 14.179], [6.405, 2.448, 14.992], [0.688, 0.094, 16.597], [4.601, 6.586, 11.339], [0.498, 8.918, 12.061], [4.318, 8.087, 10.509], [0.523, 0.198, 12.788], [8.214, 0.879, 16.275], [4.521, 1.36, 13.132], [9.213, 6.451, 17.491], [6.711, 3.873, 12.66], [6.023, 5.133, 11.48], [3.545, 2.958, 15.125], [10.229, 6.518, 19.86], [0.242, 8.992, 19.145], [9.828, 0.596, 14.142], [3.296, 6.767, 16.495], [5.05, 5.935, 20.636], [3.716, 4.289, 12.889], [2.147, 6.016, 20.737], [2.055, 0.83, 13.363], [7.96, 2.814, 16.214], [0.44, 4.974, 20.938], [8.145, 4.2, 14.917], [2.876, 2.558, 12.728], [8.938, 2.496, 19.472]]}, "structure_after_r2SCAN": {"cell_angstrom": [10.5, 10.5, 30.0], "elements": "Si O O O O Si Si O O O Si O Si O O Si Si O Si Si O O O O O O O Si O O Si O O O O O O O Si O Si Si O O Si O Si O O O O Si O O O O Si O O O Si O O Si O O Si O O Si Si Si O Hf Hf O O O O O O O O Hf O Hf O O O O O Hf O Hf O Hf O O O O O Hf Hf O O Hf Hf O O O O O Hf Hf O O O O Hf Hf O O O O Hf Hf O O O O Hf Hf O O Hf Hf O Hf Hf O O O Hf O Nb O O O Nb Mg O Mg O O O O Nb Nb O O O O Mg O O O O Nb O O O O Mg Mg O Mg Nb", "tags": "000001011011011100101010101100101100001101100101011011011110000110100100221222121111112221212121122121112212111222111122122112111222222112212211111111111111111111111111111111111", "positions_angstrom": [[2.89, 8.423, 5.712], [7.888, 6.806, 6.06], [8.286, 2.009, 7.039], [9.665, 8.575, 5.564], [4.387, 8.602, 5.137], [7.057, 1.069, 10.632], [6.776, 9.222, 8.594], [4.274, 3.879, 9.503], [5.762, 4.711, 14.888], [8.072, 8.752, 7.73], [9.799, 8.481, 11.137], [7.605, 5.714, 10.513], [1.938, 3.24, 6.779], [6.993, 0.08, 9.363], [9.87, 7.15, 10.248], [9.053, 5.725, 9.907], [1.843, 8.073, 8.253], [3.144, 2.26, 6.3], [8.732, 7.618, 13.695], [1.388, 6.0, 6.254], [4.492, 9.444, 11.788], [4.971, 0.527, 5.547], [9.446, 6.269, 13.422], [1.742, 9.541, 5.355], [0.87, 4.085, 12.883], [8.966, 5.626, 8.249], [10.072, 4.538, 10.495], [4.214, 4.308, 14.538], [0.643, 9.047, 7.712], [0.4, 2.81, 6.475], [9.798, 0.845, 10.005], [2.182, 4.626, 6.016], [2.044, 5.28, 10.443], [3.214, 5.299, 15.379], [7.006, 9.18, 5.302], [5.868, 2.868, 5.991], [1.496, 6.551, 7.786], [10.315, 5.756, 5.956], [0.953, 4.324, 11.333], [5.976, 8.201, 9.6], [8.16, 8.385, 6.136], [5.389, -0.051, 12.724], [5.862, 2.142, 10.462], [10.125, 0.452, 6.084], [8.85, 5.644, 6.625], [2.071, 2.986, 10.912], [0.329, 9.528, 6.174], [2.555, 8.16, 9.723], [4.987, 1.571, 8.051], [8.509, 1.718, 10.469], [0.342, 1.169, 11.196], [9.874, 1.693, 7.056], [9.511, 9.746, 10.121], [6.791, 0.242, 11.979], [2.157, 7.042, 5.277], [3.803, -0.044, 16.194], [6.021, 8.369, 15.006], [9.152, 0.799, 21.22], [8.667, 8.508, 12.301], [5.635, 9.435, 7.467], [4.702, 1.822, 6.458], [6.578, 3.609, 8.353], [3.113, 8.473, 7.329], [6.994, 3.773, 14.251], [9.585, 8.468, 14.842], [1.97, 3.516, 8.364], [2.677, 3.955, 9.735], [10.328, 1.296, 8.541], [8.047, 4.34, 6.161], [5.398, 2.789, 9.07], [7.188, 3.207, 6.883], [5.518, 9.542, 5.854], [3.874, 1.997, 23.134], [0.374, 0.527, 24.527], [1.953, 7.264, 19.691], [7.37, 1.997, 23.138], [5.619, 4.484, 24.904], [5.625, 6.926, 24.955], [5.568, 0.596, 20.593], [5.626, 9.734, 24.9], [2.451, 8.062, 16.781], [5.554, 8.611, 21.266], [4.937, 6.536, 17.891], [3.794, 9.935, 20.803], [3.875, 3.221, 19.274], [2.144, 2.243, 19.77], [0.371, 4.525, 22.947], [0.368, 7.248, 23.142], [0.379, 9.776, 22.943], [9.089, 8.724, 21.086], [2.127, 9.731, 24.898], [7.273, 10.267, 17.621], [3.871, 4.526, 22.948], [5.734, 7.372, 19.611], [0.372, 2.0, 23.141], [7.483, 10.172, 20.914], [2.104, 8.631, 21.306], [3.872, 7.246, 23.144], [9.12, 4.484, 24.902], [6.468, 8.949, 16.43], [7.376, 7.244, 23.135], [2.645, 9.88, 17.552], [7.115, 4.691, 20.789], [3.734, 8.534, 19.236], [2.126, 1.673, 24.95], [3.875, 0.527, 24.525], [5.573, 2.21, 19.332], [9.118, 6.929, 24.962], [7.152, 8.958, 19.22], [5.71, 9.777, 14.179], [9.084, 9.112, 17.516], [3.878, 9.771, 22.943], [7.372, 5.778, 24.531], [9.12, 3.114, 23.429], [9.063, 3.596, 21.017], [7.168, 7.571, 14.211], [0.527, 4.41, 16.038], [7.64, 6.466, 19.772], [7.371, 0.529, 24.529], [9.122, 8.364, 23.426], [5.681, 3.27, 21.286], [2.12, 4.481, 24.903], [9.126, 9.737, 24.894], [7.797, 1.04, 19.22], [4.979, 1.3, 15.341], [2.122, 8.362, 23.426], [4.682, 7.515, 15.211], [3.339, 0.626, 19.009], [7.08, 3.533, 19.182], [5.62, 1.678, 24.957], [5.621, 3.116, 23.429], [5.625, 8.362, 23.428], [2.116, 6.923, 24.956], [7.373, 9.774, 22.946], [0.367, 5.777, 24.532], [9.221, 7.659, 19.118], [2.125, 0.673, 21.152], [2.123, 3.115, 23.427], [3.869, 5.776, 24.534], [2.162, 3.32, 21.377], [9.12, 1.677, 24.956], [7.373, 4.522, 22.947], [0.361, 10.131, 20.866], [9.275, 3.179, 17.857], [10.84, 4.971, 17.701], [10.798, 1.216, 19.381], [5.866, 1.285, 17.419], [2.033, 5.905, 17.949], [9.856, 9.973, 15.936], [3.892, 4.522, 20.977], [0.727, 3.726, 19.26], [10.13, 4.719, 14.246], [6.697, 2.304, 15.01], [0.972, -0.02, 16.633], [4.688, 6.537, 11.334], [0.677, 8.915, 11.961], [4.342, 8.041, 10.53], [0.65, 0.169, 12.752], [8.514, 0.76, 16.351], [4.667, 1.285, 13.205], [9.556, 6.312, 17.598], [6.942, 3.777, 12.687], [6.185, 5.131, 11.627], [3.843, 2.85, 15.232], [10.579, 6.418, 19.972], [0.607, 8.9, 19.219], [10.034, 0.49, 14.194], [3.628, 6.653, 16.588], [5.403, 5.796, 20.695], [3.968, 4.211, 12.976], [2.503, 5.875, 20.824], [2.198, 0.803, 13.264], [8.244, 2.69, 16.275], [0.787, 4.839, 21.021], [8.425, 4.067, 14.954], [3.037, 2.538, 12.733], [9.251, 2.389, 19.533]]}, "run_times": ["melt and quench of 2 cells with the learned potential PET-MAD, 64 runs (177 atoms): 2,523 to 6,088 s each on 4 vCPUs (AMD EPYC, Intel Xeon).", "r²SCAN relaxation, 128 runs (177 atoms): 108 to 919 s each on 16 vCPUs (AMD EPYC, Intel Xeon).", "HSE06 single point, 4 runs (177 atoms): 481 to 632 s each on 16 vCPUs (AMD EPYC)."]}